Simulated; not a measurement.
{"formula": "CrSnS2", "space_group": "R-3m", "property": "relaxed structure and formation energy", "method": {"name": "r²SCAN", "program": "dft", "known_error": "On magnetic metals in our tests, it missed measured formation enthalpies by 0.08 eV per atom and volumes by 2% on average. Its competing phases and elements may have used any of our builds. Put on one zero, their energies agreed within 0.13 meV per atom in nine of ten, but about one magnetic run in fifty ended in another state."}, "notes": ["A learned potential took the relaxation's first steps, and DFT finished it. No distortion of lower symmetry was looked for, except any that an order of spins or orbitals brings, so the crystal may be unstable against one.", "The values with spin–orbit coupling rest on a further run, with no atom moved and the spins started along c. All the others leave it out.", "The hull is built from a list of measured and predicted phases of these elements, in the same method. Most of those were relaxed by a learned potential and then loosely by DFT, which in a few left the potential's cell as it was.", "In our tests the cohesive energies of 22 transition metals missed by 0.4 eV per atom on average, and a compound carries its elements' errors in proportion.", "The states at the Fermi level are averaged over about 0.1 eV.", "Our list of phases has no other structure of this formula, so none was compared.", "Without a U, r²SCAN can turn an insulating sulfide or selenide with moments into a metal, as r²SCAN did GaV₄S₈ in our tests, though most such metals had no gap in HSE06 either.", "r²SCAN can give a metal moments that are too large, or that the real one lacks, and can choose the wrong order."], "caution": "Some of these results are doubtful; see the notes after them.", "values": {"formation_energy_eV_per_atom": -0.736, "energy_above_hull_meV_per_atom": 38, "cohesive_energy_eV_per_atom": 3.9, "band_gap_eV": 0.0, "states_at_fermi_level_per_eV_per_atom": 0.19, "unenhanced_sommerfeld_coefficient_mJ_per_K2_per_mol_of_atoms": 0.45, "density_g_per_cm3": 4.67, "volume_Å3_per_atom": 20.89, "magnetic_order": "antiferromagnetic", "kind_of_order_is_decided_in_this_method": true, "net_moment_μB_per_formula_unit": 0.0, "formation_energy_with_spin_orbit_eV_per_atom": -0.733, "band_gap_with_spin_orbit_eV": 0.0, "states_at_fermi_level_with_spin_orbit_per_eV_per_atom": 0.19, "dimensions_of_bonding": 3, "is_polar": false, "nearest_neighbours_Å": {"Cr–S": 2.38, "Sn–S": 2.74}, "neighbours": {"Cr": "6 S at 2.38 Å [CrS₆ octahedron]", "Sn": "2 S at 2.74 Å (180° apart) and 6 Sn at 3.45 Å", "S": "3 Cr at 2.38 Å and 1 Sn at 2.74 Å"}, "shortest_distances_of_other_pairs_Å": {"Cr–Cr": 3.45}, "lowest_mixture_of_other_formulas": [{"formula": "Cr2S3", "space_group": "R-3", "share_of_atoms": 0.625, "formation_energy_eV_per_atom": -1.044, "structure_is_from": "the Materials Project"}, {"formula": "SnS", "space_group": "Pnma", "share_of_atoms": 0.25, "formation_energy_eV_per_atom": -0.488, "structure_is_from": "the Materials Project"}, {"formula": "Sn", "share_of_atoms": 0.125}], "energy_above_that_mixture_meV_per_atom": 38}, "structure": {"cell": {"a": 3.453, "c": 24.273}, "sites": [["Cr", "3a", 0, 0, 0], ["Sn", "3b", 0, 0, 0.5], ["S", "6c", 0, 0, 0.3871]], "relaxed_in": "r²SCAN", "before_relaxation": {"source": "a calculated one from the Alexandria database", "space_group": "R-3m", "cell": {"a": 3.467, "c": 24.449}, "sites": [["Cr", "3a", 0, 0, 0], ["Sn", "3b", 0, 0, 0.5], ["S", "6c", 0, 0, 0.386]]}}, "notes_on_the_results": {"notes": ["Through its 6 S, Cr shares edges with 6 Cr. That count leaves out Sn.", "The formation energy is relative to antiferromagnetic bcc Cr, grey Sn and orthorhombic S₈.", "The relaxed crystal is itself among the listed phases, one from Alexandria.", "In its magnetic order, a distortion strains the crystal by up to 0.5% and shifts atoms by up to 0.03 Å, which is averaged out in the structure that is given."]}, "run_times": {"relaxation_and_ground_state": ["The learned potential PET-OMat, first guess at the structure, which DFT may not use (4 atoms): 7 s on 4 vCPUs (AMD EPYC).", "r²SCAN single point, 8 runs: from 5 s (4 atoms, 432 k-points, light settings) to 13 s (8 atoms, 216 k-points, spin-polarised, light settings) on 4 vCPUs (AMD EPYC), summing to 72 s.", "r²SCAN single point, 8 runs (spin-polarised): from 9 s (16 atoms, 108 k-points, light settings) to 59 s (16 atoms, 800 k-points) on 16 vCPUs (AMD EPYC), summing to 3.2 min.", "r²SCAN relaxation, 7 runs (spin-polarised): from 9 s (4 atoms, 578 k-points, 5 steps) to 85 s (16 atoms, 800 k-points, 4 steps) on 16 vCPUs (AMD EPYC), summing to 3.5 min.", "r²SCAN single point with band energies (16 atoms, 800 k-points, bands at 180 k-points, spin-polarised): 88 s on 16 vCPUs (AMD EPYC).", "r²SCAN single point with density of states (16 atoms, 81 k-points, 648-point k-mesh for the density of states, spin-polarised): 18 s on 16 vCPUs (AMD EPYC).", "r²SCAN+SOC single point with density of states (16 atoms, 81 k-points, 648-point k-mesh for the density of states): 90 s on 16 vCPUs (AMD EPYC).", "Together these used 2.8 vCPU-hours."]}}